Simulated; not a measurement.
{"formula": "CuMnCl6", "space_group": "C2/m", "property": "magnetic ordering temperature, exchange couplings and magnons", "method": {"name": "r²SCAN+U+rVV10 (U = 3 eV on Cu and 1.7 eV on Mn) fit to collinear orders' energies, with a classical Monte Carlo", "program": "The DFT code and UppASD 6.0.2", "known_error": "On oxides and fluorides with a U it was mostly too low, and came within a quarter of the measured ordering temperature for 7 of 9 in our first test but only 1 of 11 in a second, where it gave 0.1 to 2 times the measured one, and it was far too high for a ferromagnetic iodide."}, "notes": ["These values belong to the calculated collinear order, which may well not be the real one, and another order would have others.", "The couplings are from the energies of collinear orders, with the relaxed crystal held. 25 runs were made, in cells of up to 32 atoms. The k-meshes have 32 to 125 points.", "The Curie–Weiss temperature is much rougher than an ordering temperature, and can have the wrong sign where couplings compete.", "With a U the couplings and magnons may still be too strong. Classical spins order too low, which can hide that in the temperature.", "The remaining notes are on the crystal's structure and ground state.", "In our tests on five chlorides and bromides, the gap in r²SCAN with a U was up to 1.5 eV too narrow.", "r²SCAN+U+rVV10 can choose the wrong magnetic order, or give one to a crystal that really has none.", "Where Cu is beyond divalent, the gap and the moments can be false: r²SCAN with a U gave both to LaCuO₃, whose films are paramagnetic metals (Wang et al., arXiv:2504.07369, 2025)."], "caution": "Some of these results are doubtful; see the notes after them.", "structure": {"cell": {"a": 6.115, "b": 10.336, "c": 5.942, "beta": 98.76}, "sites": [["Cu", "2a", 0, 0, 0], ["Mn", "2c", 0, 0, 0.5], ["Cl", "4i", 0.3257, 0, 0.7406], ["Cl", "8j", 0.1301, 0.1524, 0.2704]], "relaxed_in": "r²SCAN+U+rVV10 (U = 3 eV on Cu and 1.7 eV on Mn)", "starting_structure": "a calculated one from the Alexandria database"}, "values": {"curie_temperature_K": null}, "ground_state": {"method": "r²SCAN+U+rVV10", "program": "dft", "energy_above_hull_meV_per_atom": 70, "magnetic_order": "ferrimagnetic", "kind_of_order_is_decided_in_this_method": false}, "notes_on_the_results": {"notes": ["The fit is too poor for any of the figures below to be given as a value. Such a misfit comes from couplings of more than two spins, from orbitals that are filled differently in different orders, or from longer couplings than could be fitted.", "They are fitted to E = −Σ J e·e over pairs of unit vectors, so a positive J favours parallel spins. There are 7 couplings, out to 6.1 Å, which take in those of longer bonds. Of the couplings, 6 are too small to tell from none, and taken as none. The fit misses the energies by 0.99 meV per spin, where those energies span 14 meV per spin. The spins are Cu 1.0 and Mn 3.0 μB, by the orders' net moments.", "The chief couplings in meV, each with the first atom's number of such neighbours and how their spins lie: Cu–Mn −6.38 (2 at 2.97 Å, opposed).", "All of one atom's couplings add up to: Cu +12.8, Mn +12.8 meV. In such a sum each counts as positive where it favours this order. In the model, parallel spins lie 13 meV per spin above this order, with the structure held.", "In the model this order is stable against every small turn, so no spiral, canting or other order lies lower.", "In a classical Monte Carlo (UppASD) it orders at 1.6 K, against 49 K in mean field. Its couplings of over a twentieth of the strongest join the spins only into chains. The Monte Carlo's figure then rests on what little holds the order together, and on the shape of the sample that was simulated, so it isn't given as a value. Whether and where the real crystal orders would also depend on quantum fluctuations and on the anisotropy, which is left out. The Curie–Weiss temperature is −30 K for these classical spins. In a ferrimagnet the Curie–Weiss temperature describes only the susceptibility far above the transition, and says little about the transition itself.", "Magnons, by UppASD's linear spin-wave theory without anisotropy: their band is 26 meV wide, and some spins twist almost freely, at least in one direction, so no stiffness is given for the long waves.", "With the same couplings, quantum spins that all had one S would have mean-field and Curie–Weiss temperatures (S + 1)/S times as large as these classical ones. But the model's moments differ in size, and if the real spins do too, no such factor holds.", "The remaining notes are on the crystal's structure and ground state.", "The magnetic order is undecided, since the lowest states are too close to rank with confidence.", "The gap depends on the order: in r²SCAN+U+rVV10 and on the same k-points, another state, with opposed spins and no net moment, has a gap that is 0.08 eV wider."]}, "run_times": {"this_property": ["r²SCAN+U+rVV10 single point, 2 runs (8 atoms, 5×5×5 k-mesh, spin-polarised): 18 to 22 s each on 4 vCPUs (Intel Xeon).", "r²SCAN+U+rVV10 single point, 23 runs (spin-polarised): from 9 s (16 atoms, 60 k-points) to 85 s (32 atoms, 36 k-points) on 16 vCPUs (Intel Xeon), summing to 12 min.", "UppASD, classical Heisenberg Monte Carlo temperature scan with the model's ground state and spin waves (2 spins and 2 couplings per cell, supercells of some thousands of spins): 26 s on 16 vCPUs (AMD EPYC).", "Together these used 3.4 vCPU-hours."]}}